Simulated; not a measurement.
{"formula": "TlAc2OsO8", "space_group": "P-1", "property": "band gap", "method": {"name": "HSE06, without phonons or spin–orbit coupling", "program": "dft", "known_error": "In our one test on a magnet of a 4d or 5d metal HSE06's gap was about 2 eV wider than the measured one, and in 44 magnetic insulators of 3d metals it missed by 0.7 eV on average."}, "notes": ["Whether the gap is direct is judged in the zone of the magnetic cell, which is twice as large as the crystal's primitive cell and folds its bands.", "Spin–orbit coupling, which is left out, may narrow this gap.", "In our tests on 202 insulators with thallium, it took 0.15 eV off the gap in the median, and up to 1.0.", "An atomic sphere holds only a third to three quarters of a 4d or 5d ion's spin.", "The remaining notes are on the crystal's structure and ground state.", "The magnetic orders were compared without spin–orbit coupling, which is strong on Os, and can change which is lowest.", "r²SCAN can choose the wrong magnetic order, or give one to a crystal that really has none."], "caution": "Some of these results are doubtful; see the notes after them.", "values": {"band_gap_eV": 1.42, "gap_type": "indirect", "least_direct_gap_eV": 1.52, "band_gap_with_spin_orbit_eV": null, "sizes_of_the_largest_moments_within_atomic_spheres_μB": {"Os": 0.39}}, "structure": {"cell": {"a": 4.662, "b": 5.197, "c": 7.607, "alpha": 90.32, "beta": 95.42, "gamma": 93.06}, "sites": [["Tl", "1a", 0, 0, 0], ["Ac", "2i", 0.3793, 0.4854, 0.7289], ["Os", "1b", 0, 0, 0.5], ["O", "2i", 0.1498, 0.7076, 0.3894], ["O", "2i", 0.2144, 0.942, 0.7254], ["O", "2i", 0.2698, 0.3164, 0.0288], ["O", "2i", 0.2944, 0.2079, 0.4395]], "relaxed_in": "r²SCAN", "starting_structure": "a calculated one from the Alexandria database"}, "ground_state": {"method": "r²SCAN", "program": "dft", "energy_above_hull_meV_per_atom": 47, "band_gap_eV": 0.35, "band_gap_with_spin_orbit_eV": 0.32, "magnetic_order": "antiferromagnetic"}, "notes_on_the_results": {"notes": ["HSE06 can hold up moments and open a false gap in a compound of a 4d or 5d metal that is really a metal, as many ruthenates and molybdates are.", "HSE06 with spin–orbit coupling isn't set up here for magnets. The change that the coupling makes in r²SCAN would leave a gap of 1.39 eV, but what it does to this partly filled shell there needn't hold in HSE06."]}, "run_times": {"this_property": ["HSE06 single point with band energies (24 atoms, 12 k-points, bands at 8 k-points, spin-polarised): 30 s on 32 vCPUs (AMD EPYC)."]}}